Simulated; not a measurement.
{"series": "A molecule breaks one of a surface atom's bonds (the etchant: H₂O₂; the proton's relay: none; the surface: Si(100)-(2×1), with one H on each dimer atom; the site: 1; the atom's end groups: H; the atom's bonds to the solid: 3; the atom's replaced neighbours: 2 Ge; the kind of bond: one to the solid)", "what_changes": "the bond", "about": "These values are gathered from the members' own records, and the series may have further members that aren't given here. A pair of members is compared in the methods that have both. The methods disagree on it if two put it in opposite orders, each by more than any stated margin, and it's otherwise too close to tell if one is within that margin. Signs are counted likewise. A percentage is null where the mean size is within the margin. Agreement between methods doesn't show that they're right.", "quantities": [{"quantity": "the adsorption energy, in eV", "methods_and_checks": [{"for": ["to *Ge (a back bond)"], "about": "Plane-wave PAW DFT on slabs in the DFT code, with no zero-point terms. A learned potential proposed the structures, r²SCAN+rVV10 converged them, and any other method is a single point on those. Where 17 saddles from the same search were set against experiments, mostly for small molecules on silicon and metals, r²SCAN+rVV10's energy from the gas was off by 0.38 eV on average (70% of their mean size), and too low in 16. Against seven measured activation energies of eliminations from silanes, halodisilanes and germanes in the gas, r²SCAN+rVV10 with zero-point terms was off by 0.18 eV on average (8%), and missed our mark on the changes between like reactions (0.28 eV off, or about 100% of their mean size). On those molecules ωB97M-V (7%) and CCSD(T) (5%) met our marks. The highest step of one atom's removal didn't predict the measured activation energies of eight whole etches of Si and SiO₂, and missed our mark. Three of those, all by halogens or their atoms, had a stage for which no path to a stable product was found, and the other five were off by 0.8 eV on average (about 80%). RPBE has no dispersion term, so can put a state that dispersion binds, as it does a large adsorbed molecule, far too high. The methods' agreement is therefore also counted without it. A value “on a cluster” is a hybrid's on the slab, corrected to the named method on a cluster that is cut from it, and so isn't independent of that hybrid's."}, {"for": ["to *SiH (a dimer bond)"], "about": "Plane-wave PAW DFT on slabs in the DFT code, with no zero-point terms. A learned potential proposed the structures, r²SCAN+rVV10 converged them, and any other method is a single point on those. Where 17 saddles from the same search were set against experiments, mostly for small molecules on silicon and metals, r²SCAN+rVV10's energy from the gas was off by 0.38 eV on average (70% of their mean size), and too low in 16. Against seven measured activation energies of eliminations from silanes, halodisilanes and germanes in the gas, r²SCAN+rVV10 with zero-point terms was off by 0.18 eV on average (8%), and missed our mark on the changes between like reactions (0.28 eV off, or about 100% of their mean size). On those molecules ωB97M-V (7%) and CCSD(T) (5%) met our marks. The highest step of one atom's removal didn't predict the measured activation energies of eight whole etches of Si and SiO₂, and missed our mark. Three of those, all by halogens or their atoms, had a stage for which no path to a stable product was found, and the other five were off by 0.8 eV on average (about 80%). RPBE has no dispersion term, so can put a state that dispersion binds, as it does a large adsorbed molecule, far too high. The methods' agreement is therefore also counted without it."}], "members": [{"member": "to *Ge (a back bond)", "note": "Its own record lists a doubt. A search for the etchant's first reaction there has a record of its own.", "r²SCAN+rVV10": -0.31, "CCSD(T) on a cluster": -0.25, "HSE06-D3(BJ)": -0.26, "rev-vdW-DF2": -0.27, "RPBE": 0.15, "ωB97M-V on a cluster": -0.26}, {"member": "to *SiH (a dimer bond)", "note": "Its own record lists a doubt.", "r²SCAN+rVV10": -0.31, "HSE06-D3(BJ)": -0.27, "rev-vdW-DF2": -0.27, "RPBE": 0.14}], "agreement": {"margin": 0.03, "all methods but CCSD(T) on a cluster and RPBE and ωB97M-V on a cluster": {"on_each_member's_sign": {"agree": 2, "disagree": 0}, "on_each_pair's_order": {"agree": 0, "disagree": 0, "too_close_to_tell": 1}}, "all methods": {"on_each_member's_sign": {"agree": 0, "disagree": 2}, "on_each_pair's_order": {"agree": 0, "disagree": 0, "too_close_to_tell": 1}}, "HSE06-D3(BJ) against r²SCAN+rVV10": {"on_each_member's_sign": {"agree": 2, "disagree": 0}, "on_each_pair's_order": {"agree": 0, "disagree": 0, "too_close_to_tell": 1}, "mean_difference": 0.045, "mean_absolute_difference_as_percent_of_the_mean_size": 14.5, "mean_absolute_difference_in_changes_between_members_as_percent_of_their_mean_size": null}, "rev-vdW-DF2 against r²SCAN+rVV10": {"on_each_member's_sign": {"agree": 2, "disagree": 0}, "on_each_pair's_order": {"agree": 0, "disagree": 0, "too_close_to_tell": 1}, "mean_difference": 0.04, "mean_absolute_difference_as_percent_of_the_mean_size": 12.9, "mean_absolute_difference_in_changes_between_members_as_percent_of_their_mean_size": null}, "RPBE against r²SCAN+rVV10": {"on_each_member's_sign": {"agree": 0, "disagree": 2}, "on_each_pair's_order": {"agree": 0, "disagree": 0, "too_close_to_tell": 1}, "mean_difference": 0.455, "mean_absolute_difference_as_percent_of_the_mean_size": 146.8, "mean_absolute_difference_in_changes_between_members_as_percent_of_their_mean_size": null}}}, {"quantity": "the reaction energy, in eV", "methods_and_checks": [{"for": ["to *Ge (a back bond)"], "about": "Plane-wave PAW DFT on slabs in the DFT code, with no zero-point terms. A learned potential proposed the structures, r²SCAN+rVV10 converged them, and any other method is a single point on those. Where 17 saddles from the same search were set against experiments, mostly for small molecules on silicon and metals, r²SCAN+rVV10's energy from the gas was off by 0.38 eV on average (70% of their mean size), and too low in 16. Against seven measured activation energies of eliminations from silanes, halodisilanes and germanes in the gas, r²SCAN+rVV10 with zero-point terms was off by 0.18 eV on average (8%), and missed our mark on the changes between like reactions (0.28 eV off, or about 100% of their mean size). On those molecules ωB97M-V (7%) and CCSD(T) (5%) met our marks. The highest step of one atom's removal didn't predict the measured activation energies of eight whole etches of Si and SiO₂, and missed our mark. Three of those, all by halogens or their atoms, had a stage for which no path to a stable product was found, and the other five were off by 0.8 eV on average (about 80%). RPBE has no dispersion term, so can put a state that dispersion binds, as it does a large adsorbed molecule, far too high. The methods' agreement is therefore also counted without it. A value “on a cluster” is a hybrid's on the slab, corrected to the named method on a cluster that is cut from it, and so isn't independent of that hybrid's."}, {"for": ["to *SiH (a dimer bond)"], "about": "Plane-wave PAW DFT on slabs in the DFT code, with no zero-point terms. A learned potential proposed the structures, r²SCAN+rVV10 converged them, and any other method is a single point on those. Where 17 saddles from the same search were set against experiments, mostly for small molecules on silicon and metals, r²SCAN+rVV10's energy from the gas was off by 0.38 eV on average (70% of their mean size), and too low in 16. Against seven measured activation energies of eliminations from silanes, halodisilanes and germanes in the gas, r²SCAN+rVV10 with zero-point terms was off by 0.18 eV on average (8%), and missed our mark on the changes between like reactions (0.28 eV off, or about 100% of their mean size). On those molecules ωB97M-V (7%) and CCSD(T) (5%) met our marks. The highest step of one atom's removal didn't predict the measured activation energies of eight whole etches of Si and SiO₂, and missed our mark. Three of those, all by halogens or their atoms, had a stage for which no path to a stable product was found, and the other five were off by 0.8 eV on average (about 80%). RPBE has no dispersion term, so can put a state that dispersion binds, as it does a large adsorbed molecule, far too high. The methods' agreement is therefore also counted without it."}], "members": [{"member": "to *Ge (a back bond)", "note": "Its own record lists a doubt. A search for the etchant's first reaction there has a record of its own. It's to the lowest product found. The path's own is -3.49 eV in r²SCAN+rVV10.", "r²SCAN+rVV10": -3.73, "CCSD(T) on a cluster": -3.67, "HSE06-D3(BJ)": -3.54, "rev-vdW-DF2": -3.46, "RPBE": -2.79, "ωB97M-V on a cluster": -3.77}, {"member": "to *SiH (a dimer bond)", "note": "Its own record lists a doubt. It's to the lowest product found. The path's own is -5.09 eV in r²SCAN+rVV10.", "r²SCAN+rVV10": -5.33, "HSE06-D3(BJ)": -5.19, "rev-vdW-DF2": -5.02, "RPBE": -4.36}], "agreement": {"margin": 0.03, "all methods but CCSD(T) on a cluster and RPBE and ωB97M-V on a cluster": {"on_each_member's_sign": {"agree": 2, "disagree": 0}, "on_each_pair's_order": {"agree": 1, "disagree": 0}}, "all methods": {"on_each_member's_sign": {"agree": 2, "disagree": 0}, "on_each_pair's_order": {"agree": 1, "disagree": 0}}, "HSE06-D3(BJ) against r²SCAN+rVV10": {"on_each_member's_sign": {"agree": 2, "disagree": 0}, "on_each_pair's_order": {"agree": 1, "disagree": 0}, "mean_difference": 0.165, "mean_absolute_difference_as_percent_of_the_mean_size": 3.6, "mean_absolute_difference_in_changes_between_members_as_percent_of_their_mean_size": 3.1}, "rev-vdW-DF2 against r²SCAN+rVV10": {"on_each_member's_sign": {"agree": 2, "disagree": 0}, "on_each_pair's_order": {"agree": 1, "disagree": 0}, "mean_difference": 0.29, "mean_absolute_difference_as_percent_of_the_mean_size": 6.4, "mean_absolute_difference_in_changes_between_members_as_percent_of_their_mean_size": 2.5}, "RPBE against r²SCAN+rVV10": {"on_each_member's_sign": {"agree": 2, "disagree": 0}, "on_each_pair's_order": {"agree": 1, "disagree": 0}, "mean_difference": 0.955, "mean_absolute_difference_as_percent_of_the_mean_size": 21.1, "mean_absolute_difference_in_changes_between_members_as_percent_of_their_mean_size": 1.9}}}]}